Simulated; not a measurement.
{"formula": "HfSi2O6", "space_group": "C2/c", "property": "electric field gradients and quadrupole couplings", "method": {"name": "r²SCAN", "program": "dft", "known_error": "In our tests on 74 crystals, 83 quadrupole couplings of various elements lay typically 10% from the measured ones, and within 25% four times in five, though small ones can be far off."}, "notes": ["The gradients are for atoms at rest. Vzz is the tensor's principal value of largest size. A coupling is the size of eQVzz/h, for the isotope's tabulated quadrupole moment Q (Stone, IAEA, INDC(NDS)-0833, 2021). A site's number counts its element's sites in the structure's order.", "Spin–orbit coupling is left out, which can move the gradients at and beside Hf. In our tests it moved some heavy elements' by next to nothing, and Bi's in Bi₂Se₃ by over half.", "The remaining notes are on the crystal's structure and ground state.", "The gap in r²SCAN is typically 20 to 30% too narrow, by our tests."], "caution": "Some of these results are doubtful; see the notes after them.", "values": {"sites": {"Hf": {"Vzz_1e21_V_per_m2": -11.4, "asymmetry": 0.82, "isotope": "177Hf", "quadrupole_coupling_size_MHz": 930, "highest_NQR_line_MHz": 185}, "Si": {"Vzz_1e21_V_per_m2": 2.28, "asymmetry": 0.42}, "O1": {"Vzz_1e21_V_per_m2": 5.39, "asymmetry": 0.62, "Vzz_axis": "towards a neighbouring Si", "isotope": "17O", "quadrupole_coupling_size_MHz": 3.34, "highest_NQR_line_MHz": 0.94}, "O2": {"Vzz_1e21_V_per_m2": 5.33, "asymmetry": 0.1, "Vzz_axis": "towards a neighbouring Si", "isotope": "17O", "quadrupole_coupling_size_MHz": 3.3, "highest_NQR_line_MHz": 0.988}, "O3": {"Vzz_1e21_V_per_m2": 9.21, "asymmetry": 0.14, "Vzz_axis": "at 18° to its shortest bond (to Si)", "isotope": "17O", "quadrupole_coupling_size_MHz": 5.7, "highest_NQR_line_MHz": 1.7}}}, "structure": {"cell": {"a": 9.849, "b": 9.136, "c": 5.369, "beta": 109.33}, "sites": [["Hf", "4e", 0, 0.1151, 0.25], ["Si", "8f", 0.2007, 0.4197, 0.2424], ["O", "8f", 0.1218, 0.0649, 0.6415], ["O", "8f", 0.1444, 0.2534, 0.2117], ["O", "8f", 0.1441, 0.4996, 0.9586]], "relaxed_in": "r²SCAN", "starting_structure": "a calculated one from the Alexandria database"}, "ground_state": {"method": "r²SCAN", "program": "dft", "energy_above_hull_meV_per_atom": 50, "magnetic_order": "none"}, "notes_on_the_results": {"notes": ["By Löwdin's projections, O1's p orbital along the axis of Vzz holds 1.62 electrons, and the two across it 1.75 each on average; O2's p orbital along the axis of Vzz holds 1.61 electrons, and the two across it 1.75 each on average; O3's p orbital along the axis of Vzz holds 1.59 electrons, and the two across it 1.81 each on average. These counts move charge from anions to cations, so they compare only between sites with like neighbours, and to about 0.03 electron. In our tests such counts followed large changes of a gradient, but not always those of about 10%.", "Where the asymmetry is near 1, Vzz's sign and axis say little."]}, "run_times": {"this_property": ["r²SCAN single point with electric field gradients (18 atoms, 168 k-points): 9 s on 16 vCPUs (Intel Xeon).", "r²SCAN single point (18 atoms, 168 k-points): 7 s on 16 vCPUs (AMD EPYC).", "Together these used 4.3 vCPU-minutes."]}}